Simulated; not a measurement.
{"formula": "PbZrO3", "space_group": "Pm-3m", "property": "barrier to an ion's migration", "of": {"ion": "Pb", "charge": 2, "mechanism": "interstitial", "path": "the easiest"}, "method": {"name": "a search for hops in the learned potential PET-MAD, which gave no path to be calculated in r²SCAN", "program": "UPET 0.3.1 and ASE 3.30", "known_error": "For insulators' own interstitials we have compared only four barriers with measurements, and plain r²SCAN was 0.2 to 0.4 eV too low for F in three fluorites, and 0.06 for Ag in AgBr."}, "notes": ["Within one search, any second potential only recalculates the energies, with no atom moved, and its figures aren't given here.", "The values leave out spin–orbit coupling.", "The remaining notes are on the crystal's structure and ground state.", "The gap in r²SCAN is typically 20 to 30% too narrow, by our tests.", "With spin–orbit coupling a gap in r²SCAN is usually too narrow, so it needn't be nearer the real one than the gap without."], "caution": "The crystal's structure or ground state is in some doubt; see the notes after the results.", "structure": {"cell": {"a": 4.16}, "sites": [["Pb", "1a", 0, 0, 0], ["Zr", "1b", 0.5, 0.5, 0.5], ["O", "3c", 0, 0.5, 0.5]], "relaxed_in": "r²SCAN", "starting_structure": "a calculated one from the Materials Project"}, "values": {"barrier_eV": null}, "ground_state": {"method": "r²SCAN", "program": "dft", "energy_above_hull_meV_per_atom": 92, "magnetic_order": "none"}, "notes_on_the_results": {"notes": ["No barrier is given, since the perfect crystal is unstable in the learned potential PET-MAD: relaxed from small random shifts, its atoms end up to 0.4 Å from their sites, and its energy falls by 63 meV per atom, which is too far for the search to follow hops between those sites. That rests on structures that the potential relaxed and DFT didn't.", "The remaining notes are on the crystal's structure and ground state.", "Another structure of this formula, a measured one (COD 2003071) in space group Pbam, lies 58 meV per atom below the crystal."]}, "run_times": {"this_property": ["The learned potential PET-MAD, relaxations and nudged elastic bands for an interstitial's hops, unfinished (81 atoms): 91 s on 16 vCPUs (AMD EPYC)."]}}